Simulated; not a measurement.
{"material": "amorphous Si₅₃Al₄₇ oxide", "nominal_atomic_percent": {"Al": 17.0, "O": 63.83, "Si": 19.17}, "how_its_cells_were_made": "The learned potential PET-MAD-S 1.6 cooled 6 melts of about 100 atoms (starting temperature 3700 to 4500 K) at 81 to 99 K/ps, with its pressure corrected to DFT's, to 45% of their starting temperature, and then to 300 K in a few ps. VASP, in r²SCAN+rVV10 without spin, then relaxed each glass's atoms and volume at 0 K. Springs kept the hot anions from pairing. So fast a quench leaves more disorder than a real glass has, and the composition may really crystallise or unmix.", "cell": "Number 4 of 6. One cell's values scatter about the glass's.", "atoms_in_the_cell": {"Al": 18, "O": 65, "Si": 19}, "structure": {"method": "A learned potential's quench, last relaxed in r²SCAN+rVV10 by our DFT code.", "cubic_cell_side_angstrom": 11.009, "positions_angstrom": {"Al": [[1.49, 6.53, 7.28], [8.67, 3.58, 10.0], [3.2, 7.86, 9.03], [0.56, 7.79, 4.25], [0.26, 9.27, 6.76], [0.38, 9.17, 1.43], [4.11, 8.03, 6.05], [6.57, 5.71, 2.46], [2.75, 5.55, 4.35], [2.84, 2.33, 4.2], [10.71, 5.19, 3.9], [0.47, 7.39, 10.49], [5.86, 6.26, 5.25], [7.34, 5.55, 8.07], [9.08, 7.45, 3.16], [0.36, 1.99, 10.07], [4.07, 4.67, 2.0], [6.28, 3.62, 4.21]], "O": [[5.92, 7.83, 6.16], [3.99, 9.9, 6.23], [4.46, 2.12, 9.97], [2.89, 1.14, 0.96], [6.55, 5.63, 9.58], [6.36, 7.81, 0.1], [6.45, 0.37, 8.48], [3.32, 6.29, 2.41], [5.04, 3.42, 5.44], [1.6, 7.89, 0.89], [8.0, 9.43, 6.42], [5.35, 9.6, 4.25], [0.98, 7.78, 6.09], [8.02, 2.08, 9.58], [5.95, 5.28, 6.9], [4.2, 6.89, 10.01], [0.81, 10.73, 1.76], [10.67, 9.03, 10.74], [1.52, 10.41, 7.01], [1.52, 7.32, 9.11], [4.1, 6.56, 5.01], [6.97, 5.27, 4.34], [10.38, 9.38, 5.18], [8.37, 10.1, 9.85], [0.02, 5.75, 7.97], [4.09, 8.68, 1.39], [5.71, 10.2, 10.63], [8.23, 6.42, 1.98], [10.26, 6.3, 0.04], [8.23, 1.53, 6.9], [8.02, 6.96, 7.37], [2.11, 8.48, 3.35], [0.51, 2.12, 0.75], [5.46, 5.67, 1.01], [0.24, 3.25, 7.39], [1.94, 5.11, 6.15], [3.96, 0.95, 4.32], [6.47, 8.83, 8.5], [1.19, 6.14, 3.87], [3.31, 3.8, 0.71], [8.74, 4.46, 8.36], [3.36, 9.59, 8.82], [3.84, 3.63, 7.84], [6.04, 7.26, 3.33], [10.25, 4.85, 2.29], [7.51, 2.5, 4.46], [2.14, 2.54, 5.76], [1.58, 1.82, 3.17], [6.52, 9.56, 1.96], [10.49, 8.32, 2.66], [6.15, 0.56, 5.72], [9.86, 6.67, 4.46], [10.91, 3.87, 4.95], [10.26, 9.26, 8.17], [8.55, 0.2, 4.62], [10.69, 0.48, 9.59], [8.39, 4.4, 0.44], [5.67, 4.09, 2.66], [8.03, 8.76, 3.92], [3.21, 4.03, 3.57], [3.24, 7.3, 7.35], [6.29, 2.94, 7.81], [10.47, 3.51, 9.71], [2.13, 2.37, 9.62], [3.53, 0.99, 7.69]], "Si": [[6.41, 8.81, 3.36], [5.21, 3.79, 6.97], [2.83, 7.8, 2.06], [7.28, 1.72, 8.22], [6.8, 10.14, 9.43], [3.51, 2.27, 8.64], [10.0, 10.04, 9.55], [7.61, 1.25, 5.42], [1.38, 1.2, 1.74], [5.55, 9.05, 0.75], [1.06, 3.67, 6.02], [5.62, 6.44, 10.6], [9.39, 5.45, 1.11], [3.0, 10.48, 7.55], [10.43, 4.34, 8.25], [7.17, 8.28, 7.17], [8.82, 9.72, 5.08], [3.25, 2.38, 0.04], [4.83, 10.91, 5.08]]}}, "density": {"method": "The volume that VASP's r²SCAN+rVV10 gave after the learned potential's quench.", "known_error": "It was 4% from the measured density (root mean square) in 45 oxide glasses and dense films.", "g_per_cm3": 2.56}, "thermal_conductivity": {"method": "Calculated by the harmonic theory of Allen and Feldman, in r²SCAN+rVV10 without spin, by our plane-wave PAW DFT code. That relaxed the cell's atoms again at its volume, to 0.003 eV/Å, and found its force constants by perturbation theory, at 500 eV and Γ. They were interpolated to 4×4×4 wavevectors, with the long-ranged forces of the Born charges. A mode's diffusivity sums its couplings to the others by the heat flux, and we gave that sum's delta function a Gaussian's standard deviation of 1.5 meV, which is four spacings of the lower half of the modes. The modes have Bose–Einstein statistics, and the structure is frozen at every temperature. Anharmonicity, the long free paths of sound waves, any electrons' heat and a film's interfaces are left out.", "known_error": "It usually reads low, and it failed its check on films. For about 55 bulk oxide glasses at room temperature, it gave a median 0.8 of the measured value, and 0.65 to 1.1 for eight in ten. About a quarter of those were measured as diffusivities, which we multiplied by our own heat capacities. For 19 oxide and nitride films the median was 0.8 too, but that range was 0.5 to 1.6, and it predicted the changes between one laboratory's films no better than assuming none. In–Zn and In–Ga–Zn oxides read 0.45 to 0.75, and no oxide of Hf or Zr could be checked. Other temperatures are nearly unchecked, and the cold values can be much lower still, as Si₃N₄'s was at 100 K.", "at_300_k_w_per_m_k": 0.993, "along_x_y_and_z_at_300_k_w_per_m_k": [0.934, 0.946, 1.1], "by_temperature_w_per_m_k": {"100 K": 0.45, "150 K": 0.655, "200 K": 0.804, "250 K": 0.912, "300 K": 0.993, "400 K": 1.1, "500 K": 1.17, "600 K": 1.21}}, "dielectric_response": {"method": "Perturbation theory in r²SCAN+rVV10 by our DFT code, on a shifted 2×2×2 mesh, with the ions' part from the harmonic modes at Γ. One soft mode can dominate that part in a cell.", "known_error": "These weren't themselves checked against measurements. In 356 oxide cells both constants were a median 2% above those of a method in VASP, whose static constant erred by about 25% against measured oxides. That one was 1.6 to 1.8 times too high for five of nine films with much La or Zr, and only 0.4 to 0.6 of the four highest measured constants, those of Nb₂O₅, SrTa₂O₆, LaLuO₃ and a bismuth borate.", "electronic_dielectric_constant": 2.39, "static_dielectric_constant": 5.59, "mean_born_charges_e": {"Al": 2.7, "O": -1.66, "Si": 3.14}}, "run_times": ["r²SCAN+rVV10 relaxation, perturbation theory with a field and Allen–Feldman sums in our DFT code (102 atoms): 406 s on 16 vCPUs (AMD EPYC)."]}